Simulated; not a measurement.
{"formula": "Ru2TiAl", "space_group": "Fm-3m", "property": "optical response and colour of a metal", "method": {"name": "r²SCAN", "program": "dft", "known_error": "In our tests on 21 metals, its reflectance near 633 nm missed the measured one by 4 percentage points in the median, but by 19 to 28 in copper, TiN and AuAl₂, and in an earlier test by 38 in VN."}, "notes": ["The spectrum is that of independent particles, without local fields or spin–orbit coupling. The free electrons' damping isn't calculated, but taken as 0.1 eV. The transitions between bands are smeared by 0.1 eV, and their lifetimes, which would smooth peaks and dips, are left out.", "A reflectance is a flat surface's at normal incidence, and the colour is that of its mirror reflection in daylight. They and ε are means over polarisations. The film is free-standing and has that mean ε, and the sunlight is AM1.5G. The sphere is far smaller than the wavelength, and a value for a range is a mean over photon energy.", "The lowest plasmon is taken as the first energy at which ε₁ rises through zero with an ε₂ under 2, or under 5 if that zero is sharp. The strongest peak of energy loss can lie far higher. Over 8 eV ε₁ often grazes zero, so the plasmon can be many eV wide, and another zero could have counted. Its energy hasn't been tested against measurement."], "structure": {"cell": {"a": 6.053}, "sites": [["Ru", "8c", 0.25, 0.25, 0.25], ["Ti", "4a", 0, 0, 0], ["Al", "4b", 0.5, 0.5, 0.5]], "relaxed_in": "r²SCAN", "starting_structure": "a calculated one from the Open Quantum Materials Database"}, "values": {"unscreened_plasma_energy_of_free_electrons_eV": 4.85, "lowest_plasmon_eV": 8.17, "interband_onset_eV": null, "reflectance_percent": {"450 nm": 50, "550 nm": 50, "633 nm": 48, "650 nm": 47}, "permittivity_at_633_nm": {"ε1": 21, "ε2": 17}, "interband_ε2": {"0.5 eV": 38, "0.75 eV": 6.4, "1 eV": 20, "1.25 eV": 11, "1.5 eV": 5.2, "2 eV": 18, "3 eV": 26, "5 eV": 11}, "colour_CIELAB": {"L*": 76, "a*": -1, "b*": -2, "C*": 2}, "sunlight_absorbed_by_an_opaque_piece_percent": 48, "daylight_through_a_10_nm_film_percent": 19, "absorption_of_a_small_sphere_in_water_um2_per_um3": {"400 to 700 nm": 6.7, "700 to 1350 nm": 7.4}, "mean_interband_ε2_from_800_to_2500_nm": 12}, "ground_state": {"method": "r²SCAN", "program": "dft", "energy_above_hull_meV_per_atom": 0, "magnetic_order": "none"}, "notes_on_the_results": {"notes": ["The mean ε₁ first rises through zero at 1.37 eV, but with an ε₂ of 8.9 that is too damped to count as a plasmon. The lowest zero that is sharp, or has little loss, is the plasmon at 8.17 eV.", "Up to 8 eV, the mean ε₂ of the transitions between bands has local peaks of 20 at 1.0 eV and 31 at 3.5 eV. It is already over 1 at 0.3 eV, the lowest energy that is looked at, so no onset is given. A clear window, in which it stays under 1 just above the plasmon, is looked for only where the plasmon lies under 5 eV.", "Between 0.5 and 5 eV, a small sphere of it in water absorbs with its most prominent peak at 1.38 eV, where its cross-section for each volume is 14 μm² per μm³ and ε is 0.45 + 8.5i. By 5 eV that cross-section has risen further, to 47. The sphere's plasmon needs ε₁ near −3.5 and a small ε₂."]}, "run_times": {"this_property": ["r²SCAN single point with independent-particle optics (4 atoms, 10×10×10 k-mesh, 33 empty bands, k·p interpolation between the k-points): 91 s on 4 vCPUs (AMD EPYC)."]}}